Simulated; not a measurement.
{"formula": "MgPdAu", "space_group": "Cm", "property": "Mössbauer parameters", "of": {"nucleus": "197Au"}, "method": {"name": "r²SCAN", "program": "dft", "known_error": "Those of linear gold(I) were 11 to 38% too small, and those of square-planar gold(III) up to 1.9 mm/s off, most of all where the measured one is near zero."}, "notes": ["Spin–orbit coupling is left out, which can move the gradients at and beside Au. In our tests it moved some heavy elements' by next to nothing, and Bi's in Bi₂Se₃ by over half.", "Where the asymmetry is near 1, the signs and Vzz's axis say little.", "The line was fitted to shifts from −1.47 to +2.45 mm/s, so one outside that range may be further off."], "values": {"sites": {"Au1": {"isomer_shift_mm_per_s": null, "quadrupole_splitting_mm_per_s": 1.64, "Vzz_1e21_V_per_m2": 13.7, "asymmetry": 0.9, "Vzz_axis": "along b"}, "Au2": {"isomer_shift_mm_per_s": null, "quadrupole_splitting_mm_per_s": 1.58, "Vzz_1e21_V_per_m2": 14.8, "asymmetry": 0.09, "Vzz_axis": "at 52° to its shortest bond (to Mg)"}}}, "structure": {"cell": {"a": 8.778, "b": 4.089, "c": 5.621, "beta": 104.65}, "sites": [["Mg", "2a", 0, 0, 0], ["Mg", "2a", 0.3107, 0, 0.6356], ["Pd", "2a", 0.3282, 0, 0.1324], ["Pd", "2a", 0.6549, 0, 0.8137], ["Au", "2a", 0.6566, 0, 0.3095], ["Au", "2a", 0.984, 0, 0.4967]], "relaxed_in": "r²SCAN", "starting_structure": "a calculated one from the Open Quantum Materials Database"}, "ground_state": {"method": "r²SCAN", "program": "dft", "energy_above_hull_meV_per_atom": 13, "magnetic_order": "none"}, "notes_on_the_results": {"notes": ["The parameters are for atoms at rest. Velocities are for the γ ray of 77.3 keV. The splitting has the sign of eQVzz, for the ground level's tabulated quadrupole moment Q of +547 mb (Stone, IAEA, INDC(NDS)-0833, 2021). A site's number counts its element's sites in the structure's order.", "At Au1 the isomer shift comes out as +2.13 mm/s.", "At Au2 the isomer shift comes out as +2.68 mm/s.", "By Löwdin's projections in the DFT code, Au1's d orbitals hold 9.79 electrons, and dxy + dx²−y² − (dxz + dyz)/2 − dz² is −0.02, with z along the axis of Vzz; Au2's d orbitals hold 9.79 electrons, and dxy + dx²−y² − (dxz + dyz)/2 − dz² is 0.00, with z along the axis of Vzz. These counts move charge from anions to cations, so they compare only between sites with like neighbours, and to about 0.03 electron. A positive imbalance makes Vzz more positive, but uneven p orbitals, which aren't counted, often outweigh it.", "The isomer shift is against a source in Pt, from the density at the nucleus by a straight line that is fitted to the measured shifts of 12 sites. It misses those by nearly a fifth of their range, so the shift isn't given as a value."]}, "run_times": {"this_property": ["r²SCAN single point with electric field gradients (6 atoms, 4,320 k-points): 49 s on 16 vCPUs (Intel Xeon).", "r²SCAN single point with electric field gradients on a coarser k-mesh as a check (6 atoms, 1,944 k-points): 97 s on 4 vCPUs (Intel Xeon).", "r²SCAN single point (6 atoms, 972 k-points): 51 s on 4 vCPUs (AMD EPYC).", "Together these used 23 vCPU-minutes."]}}